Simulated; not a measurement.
{"title": "Si₃H₈(g) → Si₃H₇* + H*, at the two atoms of one dimer (bare Si and bare Si) on otherwise H-covered Si(001)-2×1", "sort": "dissociative adsorption", "process": "epitaxy on Si from the vapour, or its doping, pretreatment or contamination", "equation": "Si₃H₈(g) → Si₃H₇* + H*", "surface": "H-covered Si(001)-2×1: rows of dimers, eight to a cell. Each dangling bond bears H, except at the reacting site. The site is the two atoms of one dimer (Si and Si), which are bare. What it costs to uncover a site isn't counted. In the equation, * marks a group on the surface.", "molecules": ["trisilane"], "series": [{"series": "dissociative adsorption, as the reaction changes (crystal: Si; face: (001)-2×1; cover of the other sites: H; at the two atoms of one dimer (bare Si and bare Si))", "what_changes": "the reaction", "here": "Si₃H₈(g) → Si₃H₇* + H*"}, {"series": "dissociative adsorption, as the cover of the other sites changes (reaction: Si₃H₈(g) → Si₃H₇* + H*; crystal: Si; face: (001)-2×1; at the two atoms of one dimer (bare Si and bare Si))", "what_changes": "the cover of the other sites", "here": "H"}, {"series": "dissociative adsorption, as the crystal changes (reaction: Si₃H₈(g) → Si₃H₇* + H*; face: (001)-2×1; cover of the other sites: H; site: the two atoms of one dimer)", "what_changes": "the crystal", "here": "Si, at the two atoms of one dimer (bare Si and bare Si)"}, {"series": "dissociative adsorption, as the face changes (reaction: Si₃H₈(g) → Si₃H₇* + H*; crystal: Si; cover of the other sites: H)", "what_changes": "the face", "here": "(001)-2×1, at the two atoms of one dimer (bare Si and bare Si)"}, {"series": "dissociative adsorption, as the site changes (reaction: Si₃H₈(g) → Si₃H₇* + H*; crystal: Si; face: (001)-2×1; cover of the other sites: H)", "what_changes": "the site", "here": "at the two atoms of one dimer (bare Si and bare Si)"}], "method": {"slab": "The slab has 7 atomic layers, and was built at the bulk's r²SCAN+rVV10 lattice constants. Its lowest two layers are held, as is the underside's ending of H. The top's reconstruction and cover were chosen, and weren't tested against others. For this record DFT relaxed all but the 64 held atoms of the slab's 158 (Si₁₁₂H₄₆), in a periodic cell of 15.37 by 15.37 Å at 90° (2.36 nm²) that is 27.5 Å high. Any DFT that went into making the slab beforehand, as for its lattice constants, was done in our DFT code, another plane-wave PAW code.", "dft": "Plane-wave PAW DFT in VASP 6.6.1, with a cutoff of 500 eV, the single k-point (0.25, 0.25), Gaussian smearing of 0.02 eV and a dipole correction. Each gas is one molecule in a box, at the same cutoff. The PAW datasets are VASP's H_GW and Si, whose projectors are applied in real space on slabs. Structures were converged on r²SCAN+rVV10's own forces, to 0.03 eV/Å unless a doubt says otherwise, by our optimiser, in which a learned potential only chooses the next point. Each energy is then a single point from a fresh start, with its total moment held at a whole number. Where a closed shell on a slab had orbitals that polarise easily, or a narrow gap, a start with opposed moments was tried too, and a triplet if that won, if the gap was narrow or, in r²SCAN+rVV10, if one atom had filled and empty levels close together. A molecule with a small gap was tried at other total moments. Other methods began from r²SCAN+rVV10's moments, and on a slab kept an open shell's total. The lowest state is given, and that search can miss a lower one. The values in HSE06-D3(BJ), rev-vdW-DF2 and RPBE are such single points on r²SCAN+rVV10's structures, and not those methods' own minima or saddles. RPBE has no dispersion term, so can put a state that dispersion binds, as it does a large adsorbed molecule, far too high. Short launches in RPBE start each run, seed its spins, and print the charges of r²SCAN+rVV10's orbitals, which they then hold still. Their energies and forces, of which VASP can warn, aren't used.", "search": "Paths were searched with the potential PET-MAD (PET-MAD-S 1.6, learned from r²SCAN without spin), with D3(BJ) added. From 2 choices of reacting atoms it relaxed 112 poses with the bonds half made, tried to climb from 22 of them to saddles, and drove the bonds from 10 other starts, and found 6 paths, repeats included. 3 of the lowest paths were then tried in DFT. The record gives one that runs downhill from the gas if there is one, and otherwise the lowest, preferring those without side reactions. Each saddle has a negative curvature in DFT, and was followed down on both sides. A lower path, or another reaction altogether, may exist. Any barrier between the gas and the path's start wasn't searched for in DFT.", "clusters": "A value “on a cluster” is the slab's in HSE06-D3(BJ), plus the named method's less HSE06-D3(BJ)'s on H20Si12, which is cut from each structure around the reacting atoms, with H on its 12 cut bonds. A gas is its own cluster. Those runs are PySCF's, all-electron and scalar-relativistic (X2C), with density fitting and no counterpoise correction. The functionals are in x2c-TZVPPall with added diffuse functions, and the VV10 and rVV10 terms are evaluated on densities that were converged without them. Whatever the cluster leaves out, such as most of a molecule's binding by dispersion, stays the hybrid's. As a test of the cut, the change from r²SCAN+rVV10 to HSE06-D3(BJ) in the reaction energy differs by 0.09 eV between cluster and slab, or 3% of that value. In six other cases, ωB97M-V's values on a cluster lay a mean 0.07 eV (6%) from its values on the whole slab in our DFT code, mostly binding more, and 0.19 eV (25%) for one adsorption.", "zero_point_terms": "They are harmonic, from the vibrations of 17 atoms at and around the reacting bonds, with all the others held. Each is for r²SCAN+rVV10's own states, and needn't suit a method whose value is between others. DFT's are from central differences of 0.03 Å, which soften the turning of an X–H, so that a free H₂'s or HF's reads up to about 200i cm⁻¹. "}, "known_errors": ["This sort of step missed our check against measurements. Against 3 measured activation energies of hydrides' and HCl's sticking on Si(001) and Ge(001), with zero-point terms added and the lowest of our mechanisms for each, r²SCAN+rVV10 was off by 0.33 eV on average (98% of their mean size), and too low in each. On the same structures the error was 0.26 eV (77%) in HSE06-D3(BJ), 0.21 eV (62%) in rev-vdW-DF2, 0.19 eV (57%) in RPBE. An apparent activation energy of sticking is only a rough measure of the saddle's energy from the gas. These checks, and any counts of repeated searches, are from calculations in our DFT code, another code. On our DFT code's structures for 81 cases, VASP's barriers and energies differed from that code's by a mean 0.016 eV in r²SCAN+rVV10 (1.4% of their mean size), by 0.009 eV or less in HSE06-D3(BJ) and RPBE (under 1%), and by 0.031 eV in rev-vdW-DF2 (3%). In the 38 quickest of 64 cases that were repeated whole, r²SCAN+rVV10's values differed by a median 0.013 eV (1%). But three of those searches ended with another path or site, and had values up to fourfold, or 1.5 eV, apart.", "In 94 random steps of this kind, a second search with two to four times the tries found a path more than 0.1 eV lower, or one with no barrier, in 6, where barriers averaged 1.0 eV. Six slower ones hadn't ended, and neither search can find a mechanism that wasn't among its routes.", "In our DFT code, a finer k-mesh moved barriers and reaction energies by under 0.01 eV on average (under 1%), and by 0.17 eV at most.", "Energies are electronic ones, extrapolated to no smearing, with no zero-point, thermal or entropy terms and no spin–orbit coupling. They hold for this slab and coverage, and the slab's size wasn't varied for this case."], "reacting_bonds": {"site_and_mechanism": "Si₃H₇ goes to a surface Si atom and H to the other", "bonds_to_form": ["Si160–Si12", "H161–Si11"], "bonds_to_break": ["Si160–H161"]}, "outcome": "One saddle was found on the path.", "values": [{"quantity": "barrier", "definition": "The energy of the saddle less that of the path's start.", "eV": {"r²SCAN+rVV10": 0.09, "HSE06-D3(BJ)": 0.11, "rev-vdW-DF2": 0.12, "RPBE": 0.19, "ωB97M-V on a cluster": 0.19}, "agreement": "The slab's 3 methods with dispersion span 0.03 eV.", "zero_point_term_to_add_eV": {"r²SCAN+rVV10": -0.01}}, {"quantity": "saddle's energy from the gas", "definition": "The energy of the saddle less that of the reactants apart. It's negative where the saddle lies below the gas's level.", "eV": {"r²SCAN+rVV10": -0.53, "HSE06-D3(BJ)": -0.78, "rev-vdW-DF2": -0.52, "RPBE": 0.39, "ωB97M-V on a cluster": -0.57}, "agreement": "The slab's 3 methods with dispersion agree on the sign, and span 0.26 eV, or 49% of r²SCAN+rVV10's value. RPBE, without dispersion, has the opposite sign to r²SCAN+rVV10.", "zero_point_term_to_add_eV": {"r²SCAN+rVV10": 0.01}}, {"quantity": "reverse barrier", "definition": "The energy of the saddle less that of the path's end.", "eV": {"r²SCAN+rVV10": 2.13, "HSE06-D3(BJ)": 2.09, "rev-vdW-DF2": 1.97, "RPBE": 1.93, "ωB97M-V on a cluster": 2.21}, "agreement": "The slab's 3 methods with dispersion span 0.16 eV, or 8% of r²SCAN+rVV10's value.", "zero_point_term_to_add_eV": {"r²SCAN+rVV10": -0.04}}, {"quantity": "largest rise", "definition": "Each method's own largest rise from one state to a later one, between the reactants and the products, among the states that it calculated. In r²SCAN+rVV10 it's from the path's start to the saddle.", "eV": {"r²SCAN+rVV10": 0.09, "HSE06-D3(BJ)": 0.11, "rev-vdW-DF2": 0.12, "RPBE": 0.39, "ωB97M-V on a cluster": 0.19}, "agreement": "The slab's 3 methods with dispersion span 0.03 eV.", "zero_point_term_to_add_eV": {"r²SCAN+rVV10": -0.01}}, {"quantity": "adsorption energy", "definition": "The energy of the path's start less that of the reactants apart. It's negative where the gas binds, before it reacts. Only places near the reacting sites were searched.", "eV": {"r²SCAN+rVV10": -0.62, "HSE06-D3(BJ)": -0.89, "rev-vdW-DF2": -0.64, "RPBE": 0.19, "ωB97M-V on a cluster": -0.76}, "agreement": "The slab's 3 methods with dispersion agree on the sign, and span 0.27 eV, or 44% of r²SCAN+rVV10's value. RPBE, without dispersion, has the opposite sign to r²SCAN+rVV10.", "zero_point_term_to_add_eV": {"r²SCAN+rVV10": 0.03}}, {"quantity": "reaction energy", "definition": "The energy of the path's end less that of the reactants apart. It's negative where the step releases energy. The product is the minimum in which this path ends, and may not be the lowest.", "eV": {"r²SCAN+rVV10": -2.66, "HSE06-D3(BJ)": -2.87, "rev-vdW-DF2": -2.48, "RPBE": -1.54, "ωB97M-V on a cluster": -2.78}, "agreement": "The slab's 3 methods with dispersion agree on the sign, and span 0.39 eV, or 15% of r²SCAN+rVV10's value. RPBE, without dispersion, has the same sign as r²SCAN+rVV10.", "zero_point_term_to_add_eV": {"r²SCAN+rVV10": 0.05}}], "rate_constants": {"about": "log₁₀ of rates in s⁻¹ over one saddle at one site, by harmonic transition-state theory. Each takes its method's energies, and r²SCAN+rVV10's quantum vibrations of the atoms that the zero-point terms cover, with those under 50 cm⁻¹ raised to that. The spread is that of the methods with dispersion. It isn't the whole error, since tunnelling, other paths, anharmonic motion and the other atoms' entropy are left out. None is given where a barrier is too low for the theory, or from a molecule that the method binds by under 3kT. They haven't been checked against measurements, and aren't rates of growth or etching.", "tables": [{"of": "From the gas over the saddle. It's for a free site and an ideal gas at 1 Torr, and holds while adsorbed molecules mostly desorb again. None is given where they would mostly fill the site.", "rates": [{"celsius": 400, "log10_per_second": {"r²SCAN+rVV10": 3.4, "HSE06-D3(BJ)": null, "rev-vdW-DF2": 3.3, "RPBE": -3.5, "ωB97M-V on a cluster": 3.6}}, {"celsius": 600, "log10_per_second": {"r²SCAN+rVV10": 2.6, "HSE06-D3(BJ)": 4.0, "rev-vdW-DF2": 2.5, "RPBE": -2.7, "ωB97M-V on a cluster": 2.8}, "spread_in_decades": 1.5}, {"celsius": 800, "log10_per_second": {"r²SCAN+rVV10": 2.2, "HSE06-D3(BJ)": 3.3, "rev-vdW-DF2": 2.1, "RPBE": -2.1, "ωB97M-V on a cluster": 2.4}, "spread_in_decades": 1.2}, {"celsius": 1000, "log10_per_second": {"r²SCAN+rVV10": 1.9, "HSE06-D3(BJ)": 2.9, "rev-vdW-DF2": 1.9, "RPBE": -1.7, "ωB97M-V on a cluster": 2.1}, "spread_in_decades": 1.0}]}, {"of": "From the path's start over the saddle. The molecule can desorb instead, so this doesn't rank gases by how readily they react.", "rates": [{"celsius": 400, "log10_per_second": {"r²SCAN+rVV10": 11.6, "HSE06-D3(BJ)": 11.4, "rev-vdW-DF2": 11.3, "RPBE": null, "ωB97M-V on a cluster": 10.8}, "spread_in_decades": 0.8}, {"celsius": 600, "log10_per_second": {"r²SCAN+rVV10": 11.7, "HSE06-D3(BJ)": 11.5, "rev-vdW-DF2": 11.5, "RPBE": null, "ωB97M-V on a cluster": 11.1}, "spread_in_decades": 0.6}, {"celsius": 800, "log10_per_second": {"r²SCAN+rVV10": 11.8, "HSE06-D3(BJ)": 11.7, "rev-vdW-DF2": 11.6, "RPBE": null, "ωB97M-V on a cluster": 11.3}, "spread_in_decades": 0.5}, {"celsius": 1000, "log10_per_second": {"r²SCAN+rVV10": 11.8, "HSE06-D3(BJ)": 11.7, "rev-vdW-DF2": 11.7, "RPBE": null, "ωB97M-V on a cluster": 11.4}, "spread_in_decades": 0.4}]}, {"of": "Backwards from the path's end over the saddle.", "rates": [{"celsius": 400, "log10_per_second": {"r²SCAN+rVV10": -3.1, "HSE06-D3(BJ)": -2.7, "rev-vdW-DF2": -1.8, "RPBE": -1.5, "ωB97M-V on a cluster": -3.6}, "spread_in_decades": 1.8}, {"celsius": 600, "log10_per_second": {"r²SCAN+rVV10": 0.6, "HSE06-D3(BJ)": 0.8, "rev-vdW-DF2": 1.5, "RPBE": 1.7, "ωB97M-V on a cluster": 0.1}, "spread_in_decades": 1.4}, {"celsius": 800, "log10_per_second": {"r²SCAN+rVV10": 2.8, "HSE06-D3(BJ)": 3.0, "rev-vdW-DF2": 3.6, "RPBE": 3.8, "ωB97M-V on a cluster": 2.5}, "spread_in_decades": 1.1}, {"celsius": 1000, "log10_per_second": {"r²SCAN+rVV10": 4.4, "HSE06-D3(BJ)": 4.6, "rev-vdW-DF2": 5.0, "RPBE": 5.2, "ωB97M-V on a cluster": 4.1}, "spread_in_decades": 0.9}]}]}, "notes": ["HSE06-D3(BJ)'s exact exchange is on VASP's coarser grid (PRECFOCK = Fast). "], "states": {"about": "All of these are r²SCAN+rVV10's, unless a key names another method. An atom's number is its place in the cell, and a bonded neighbour is any atom within about 1.3 times the sum of the covalent radii, which at a saddle can be a mere contact. Energies count from the surface before the step, with any arriving gas far away. An imaginary wavenumber is from DFT's curvature along a direction that the optimiser's model gave, so its size is roughly a lower limit. Stiff vibrations are the harmonic ones above 1300 cm⁻¹, of the atoms around the reacting bonds alone. A slab's gap and edges are those of the whole thin slab at its k-points, surface states and underside included, so they aren't the material's own. Those points omit Γ, so they can overstate even the slab's gap, and serve only to compare states. Where a molecule has no bound empty level, its LUMO is a state of its box. The dipole is the whole cell's, and is positive where its positive end is on top. Bader's charges are left out where their basins were doubtful, and on a slab with covalent bonds between like atoms, where their signs can mislead. Hirshfeld's are on another scale, and are usually several times smaller. ", "in_order": [{"state": "the surface before the step", "is": "a minimum", "bonded_neighbours_Å": {"Si11": "Si12 2.30, Si23 2.38, Si27 2.38", "Si12": "Si11 2.30, Si28 2.33, Si24 2.33"}, "hirshfeld_charges_e": {"Si11": -0.09, "Si12": 0.09}, "gap_eV": {"r²SCAN+rVV10": 1.17, "HSE06-D3(BJ)": 1.56}, "band_edges_from_the_vacuum_eV": {"r²SCAN+rVV10": {"highest_filled": -5.15, "lowest_empty": -3.98}, "HSE06-D3(BJ)": {"highest_filled": -5.34, "lowest_empty": -3.78}}, "dipole_e_Å": 0.15}, {"state": "the arriving gas", "is": "a molecule of Si₃H₈", "lengths_Å": {"Si160–H161": 1.48}, "stiff_vibrations_per_cm": [2190, 2198, 2204, 2209, 2217, 2219, 2221, 2222], "bonded_neighbours_Å": {"Si160": "H161 1.48, H162 1.48, H163 1.48, Si159 2.33", "H161": "Si160 1.48"}, "hirshfeld_charges_e": {"Si160": 0.21, "H161": -0.07}, "homo_lumo_gap_eV": {"r²SCAN+rVV10": 6.36, "HSE06-D3(BJ)": 6.9}}, {"state": "the path's start", "is": "a minimum", "energy_eV": -0.62, "lengths_Å": {"Si160–Si12": 3.39, "H161–Si11": 1.77, "Si160–H161": 1.58}, "stiff_vibrations_per_cm": [1704, 2138, 2158, 2166, 2210, 2214, 2226, 2244], "bonded_neighbours_Å": {"Si11": "H161 1.77, Si23 2.34, Si27 2.35, Si12 2.37", "Si12": "Si11 2.37, Si28 2.38, Si24 2.38", "Si160": "H162 1.48, H163 1.49, H161 1.58, Si159 2.33", "H161": "Si160 1.58, Si11 1.77"}, "hirshfeld_charges_e": {"Si11": 0.1, "Si12": -0.07, "Si160": 0.26, "H161": -0.05}, "gap_eV": {"r²SCAN+rVV10": 1.5, "HSE06-D3(BJ)": 1.92}, "dipole_e_Å": 0.37}, {"state": "the saddle", "is": "a saddle", "energy_eV": -0.53, "lengths_Å": {"Si160–Si12": 2.88, "H161–Si11": 1.61, "Si160–H161": 1.72}, "angles_deg": {"H161–Si160–Si12": 80, "Si160–H161–Si11": 114}, "stiff_vibrations_per_cm": [1686, 2084, 2142, 2167, 2198, 2203, 2211, 2216], "bonded_neighbours_Å": {"Si11": "H161 1.61, Si23 2.35, Si27 2.35, Si12 2.37, Si160 2.79", "Si12": "Si28 2.37, Si24 2.37, Si11 2.37, Si160 2.88", "Si160": "H162 1.48, H163 1.50, H161 1.72, Si159 2.32, Si11 2.79, Si12 2.88", "H161": "Si11 1.61, Si160 1.72"}, "hirshfeld_charges_e": {"Si11": 0.08, "Si12": -0.05, "Si160": 0.23, "H161": -0.05}, "gap_eV": {"r²SCAN+rVV10": 1.61, "HSE06-D3(BJ)": 2.0}, "dipole_e_Å": 0.29}, {"state": "the path's end", "is": "a minimum", "energy_eV": -2.66, "lengths_Å": {"Si160–Si12": 2.34, "H161–Si11": 1.49, "Si160–H161": 3.77}, "stiff_vibrations_per_cm": [2149, 2162, 2177, 2177, 2190, 2201, 2207, 2222], "bonded_neighbours_Å": {"Si11": "H161 1.49, Si27 2.35, Si23 2.36, Si12 2.41", "Si12": "Si160 2.34, Si24 2.36, Si28 2.36, Si11 2.41", "Si160": "H163 1.49, H162 1.49, Si159 2.33, Si12 2.34", "H161": "Si11 1.49"}, "hirshfeld_charges_e": {"Si11": 0.07, "Si12": 0.01, "Si160": 0.13, "H161": -0.07}, "gap_eV": {"r²SCAN+rVV10": 1.97, "HSE06-D3(BJ)": 2.41}, "dipole_e_Å": 0.24}]}, "structures": {"about": "Positions in Å of the reacting groups and the atoms that hold them, with the vacuum along +z. The slab is periodic in its plane, so two bonded atoms may be printed a cell apart. The minima and saddles are r²SCAN+rVV10's.", "the path's start": "Si11 8.66 7.68 14.70; Si12 10.97 7.69 15.20; Si23 7.79 5.72 13.74; Si24 11.41 5.83 13.80; Si27 7.80 9.65 13.76; Si28 11.42 9.56 13.79; Si159 10.14 8.81 18.33; Si160 8.61 7.21 17.59; H161 7.89 7.74 16.29; H162 9.14 5.88 17.25; H163 7.39 7.04 18.43; Si164 12.36 8.06 18.35; H165 12.93 8.28 19.71; H166 12.42 6.60 18.06; H167 13.18 8.82 17.38; H168 9.94 9.99 17.46; H169 9.69 9.20 19.70", "the saddle": "Si11 8.58 7.68 14.74; Si12 10.92 7.69 15.14; Si23 7.79 5.71 13.73; Si24 11.42 5.81 13.79; Si27 7.80 9.66 13.75; Si28 11.42 9.58 13.79; Si159 10.59 8.84 18.37; Si160 9.22 7.24 17.42; H161 8.03 7.67 16.25; H162 9.71 5.85 17.21; H163 7.96 7.08 18.22; Si164 12.83 8.37 17.88; H165 13.65 8.69 19.08; H166 13.00 6.92 17.58; H167 13.33 9.20 16.75; H168 10.16 10.11 17.73; H169 10.32 9.00 19.84", "the path's end": "Si11 8.40 7.68 14.97; Si12 10.81 7.66 15.00; Si23 7.80 5.76 13.76; Si24 11.41 5.76 13.74; Si27 7.80 9.61 13.76; Si28 11.43 9.60 13.80; Si159 11.54 9.24 18.48; Si160 11.53 7.29 17.20; H161 7.87 7.68 16.37; H162 12.92 6.75 17.17; H163 10.64 6.23 17.76; Si164 13.42 10.36 17.68; H165 13.40 11.83 17.88; H166 14.64 9.80 18.33; H167 13.51 10.08 16.22; H168 10.28 10.00 18.27; H169 11.67 8.93 19.93"}, "run_times": ["relaxations with the learned potential PET-MAD and D3(BJ) (158 atoms): 69 s on 8 vCPUs (AMD EPYC).", "search for the step's paths with the learned potential PET-MAD and D3(BJ) (169 atoms): 2,739 s on 16 vCPUs (AMD EPYC).", "single points of a molecule or a capped cluster in HSE06-D3(BJ), ωB97M-V, r²SCAN+rVV10, in a triple-zeta basis, in PySCF, 2 runs (11 to 21 atoms): 36 to 269 s each on 8 vCPUs (AMD EPYC, Intel Xeon).", "single points of a molecule or a capped cluster in HSE06-D3(BJ), ωB97M-V, r²SCAN+rVV10, in a triple-zeta basis, in PySCF, 3 runs (32 atoms): 370 to 443 s each on 16 vCPUs (AMD EPYC, Intel Xeon)."]}